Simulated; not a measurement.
{"material": "amorphous Al₅₇B₂₉Si₁₄ oxynitride with 36% N", "family": "silicate glasses and oxynitrides", "design": {"base": "Al", "second": "B", "second_percent": 29, "third": "Si", "third_percent": 14, "fourth": null, "fourth_percent": 0, "nitrogen": 36}, "nominal_atomic_percent": {"Al": 24.46, "B": 12.44, "N": 20.55, "O": 36.54, "Si": 6.01}, "method": "One cell of this glass, which learned potentials quenched from the melt and DFT then relaxed. One cell's values scatter about the glass's. Springs kept the hot anions from pairing. So fast a quench leaves more disorder than a real glass has, and the composition may really crystallise or unmix. VASP then calculated the cells in r²SCAN+rVV10 at one k-point, without spin. A cell counts as relaxed if no force is over 0.15 eV/Å. A learned potential proposes how the ions follow a strain or a field, and directions in which it slides are pinned. That can leave one cell's modulus a fifth too high. The moduli are Voigt's averages, an upper bound. Neighbours are counted within 1.32 times the cation's usual distance to its three nearest anions, and their means are over the cations. The mean bond length averages each kind of bond's median. The formation energy is from the elements' crystals and molecules, whose runs had their own cutoff and k-meshes, with no correction. The electrons' responses are plain r²SCAN's. The spectrum is of independent electrons on a finer mesh, with the empty bands raised by HSE06's shift. Tauc's line is fitted where α is 30,000 to 200,000 per cm, and no gap is given where it ends well below the cells' lowest transitions. The index is at 633 nm, from ε∞ in a finite field, with that spectrum's dispersion.", "check_against_measurements": {"summary": "Against measurements on dense films and bulk glasses of oxides and oxynitrides, this method's mean error, and its root-mean-square error in a change, were: density 1% low and 5% (45 cases); Young's modulus 18% low and 21% (29 cases); index 1% high and 3% (34 cases); dielectric constant κ 3% low and 37% (76 cases); Tauc gap 13% low and 23% (31 cases, and 1 with no value). Over amorphous materials of all sorts, they were 1% high and 2% for 50 bond lengths, and 1% high and 13% for 53 coordination numbers. No formation energy or thermal conductivity was compared.", "properties": {"density": {"bar": "met", "least_change_taken_as_resolved": "12%"}, "Young's modulus": {"bar": "missed, with an error in a change of 21% (23% among films), against a bar of 11% and 64% for predicting no change", "least_change_taken_as_resolved": "26%"}, "refractive index": {"bar": "missed, with an error in a change of 4.1% among films, against a bar of 3.5% and 19% for predicting no change", "least_change_taken_as_resolved": "7%"}, "dielectric constant κ": {"bar": "missed, with an error in a change of 37% (45% among films), against a bar of 15% and 90% for predicting no change", "least_change_taken_as_resolved": "45%"}, "Tauc gap": {"bar": "missed, with an error in a change of 23%, against a bar of 9% and 39% for predicting no change", "least_change_taken_as_resolved": "26%"}, "mean bond length": {"bar": "missed, with an error in a change of 2.7% among films, against a bar of 2% and 22% for predicting no change", "least_change_taken_as_resolved": "4%"}, "mean coordination number": {"bar": "missed, with an error in a change of 13% (15% among films), against a bar of 10% and 69% for predicting no change", "least_change_taken_as_resolved": "17%"}}}, "caution": "Some of these results are doubtful; see the notes after them.", "atoms_in_the_cell": {"Al": 24, "B": 12, "N": 20, "O": 36, "Si": 6}, "density_g_per_cm3": 2.798, "youngs_modulus_gpa": 169.813, "mean_coordination": 4.024, "mean_bond_length_angstrom": 1.729, "formation_energy_ev_per_atom": -2.303, "static_dielectric_constant": 7.614, "refractive_index": 1.758, "tauc_gap_ev": 4.842, "bulk_modulus_gpa": 119.5, "shear_modulus_gpa": 67.217, "electronic_dielectric_constant": 3.028, "hse06_gap_between_levels_at_gamma_ev": 4.105, "failures": [], "structure_from_the_learned_potential": {"cubic_cell_side_angstrom": 10.234, "positions_angstrom": {"Al": [[1.75, 6.455, 7.82], [1.891, 3.767, 9.286], [1.188, 8.2, 6.059], [4.81, 8.114, 1.424], [1.215, 4.153, 1.838], [7.822, 8.345, 0.272], [7.415, 3.655, 6.163], [9.908, 7.021, 2.484], [2.698, 6.745, 3.031], [5.735, 5.702, 7.119], [6.358, 1.152, 1.363], [6.41, 4.243, 1.927], [1.253, 0.955, 1.867], [4.282, 7.917, 8.158], [3.097, 1.686, 7.937], [4.021, 4.967, 1.228], [6.978, 9.674, 6.954], [8.621, 1.851, 2.727], [5.388, 3.494, 9.126], [10.064, 6.162, 9.844], [4.712, 3.588, 4.47], [5.223, 1.109, 5.244], [7.107, 9.24, 3.692], [7.79, 5.997, 4.398]], "B": [[9.815, 2.118, 0.139], [3.393, 7.339, 5.834], [9.29, 7.942, 7.993], [5.937, 6.136, 10.01], [2.12, 8.928, 2.059], [3.032, 9.926, 10.187], [5.534, 9.493, 9.446], [3.597, 9.887, 6.023], [7.258, 6.845, 1.903], [4.254, 8.698, 3.8], [8.84, 8.454, 5.617], [8.606, 1.973, 7.901]], "N": [[5.625, 4.79, 0.237], [5.619, 9.193, 8.094], [2.918, 8.693, 6.47], [7.487, 1.088, 7.602], [2.084, 6.463, 5.95], [10.095, 8.99, 5.123], [4.314, 9.154, 10.213], [4.667, 3.843, 2.59], [1.976, 5.137, 3.353], [7.053, 5.732, 2.746], [9.037, 2.989, 7.024], [3.953, 0.904, 6.575], [9.017, 7.542, 9.348], [0.784, 3.978, 5.419], [1.939, 9.76, 0.945], [8.9, 1.772, 9.36], [6.83, 9.961, 10.228], [8.42, 8.462, 6.988], [6.382, 7.177, 0.705], [8.333, 7.863, 2.005]], "O": [[1.231, 0.329, 3.483], [8.354, 4.089, 4.633], [3.662, 3.18, 8.836], [5.71, 6.495, 8.709], [10.021, 3.495, 2.801], [3.412, 8.875, 2.583], [6.15, 4.019, 7.633], [3.861, 6.622, 1.722], [2.485, 4.53, 0.574], [0.563, 3.08, 0.134], [6.605, 10.114, 5.243], [4.199, 9.753, 4.715], [9.79, 1.372, 1.365], [0.106, 5.754, 1.259], [4.668, 1.194, 1.685], [9.636, 6.022, 3.971], [9.145, 1.273, 4.26], [4.553, 6.905, 6.583], [6.089, 2.776, 5.241], [0.867, 5.241, 8.748], [0.756, 1.221, 6.005], [4.023, 1.965, 4.098], [5.547, 8.55, 3.102], [7.369, 0.414, 2.638], [0.402, 7.662, 7.581], [3.007, 6.936, 8.832], [2.292, 2.403, 2.058], [7.907, 7.909, 4.686], [1.542, 2.744, 7.78], [2.774, 0.604, 9.23], [1.318, 7.863, 2.559], [7.304, 2.725, 1.891], [6.932, 5.524, 5.877], [3.638, 4.417, 5.511], [3.709, 7.434, 4.374], [6.17, 2.075, 9.848]], "Si": [[9.887, 4.354, 4.181], [7.331, 1.053, 9.263], [3.865, 2.286, 2.508], [2.161, 4.946, 5.047], [0.418, 2.746, 6.554], [0.175, 0.4, 4.706]]}}, "structure_relaxed_by_dft": {"cubic_cell_side_angstrom": 10.226, "positions_angstrom": {"Al": [[1.743, 6.411, 7.81], [1.889, 3.757, 9.278], [1.212, 8.187, 6.072], [4.799, 8.114, 1.432], [1.211, 4.147, 1.834], [7.819, 8.354, 0.28], [7.42, 3.651, 6.155], [9.902, 7.012, 2.489], [2.691, 6.76, 3.023], [5.793, 5.728, 7.13], [6.334, 1.159, 1.353], [6.406, 4.25, 1.938], [1.238, 0.97, 1.841], [4.273, 7.896, 8.158], [3.093, 1.695, 7.935], [4.015, 4.972, 1.221], [6.959, 9.667, 6.949], [8.603, 1.855, 2.719], [5.383, 3.51, 9.113], [10.071, 6.171, 9.841], [4.709, 3.578, 4.463], [5.221, 1.109, 5.248], [7.1, 9.247, 3.688], [7.789, 6.008, 4.398]], "B": [[9.797, 2.12, 0.134], [3.413, 7.314, 5.834], [9.275, 7.93, 7.984], [5.943, 6.153, 10.016], [2.091, 8.958, 2.093], [3.023, 9.927, 10.186], [5.515, 9.479, 9.432], [3.6, 9.88, 6.043], [7.243, 6.857, 1.923], [4.254, 8.697, 3.807], [8.846, 8.456, 5.616], [8.587, 1.977, 7.882]], "N": [[5.634, 4.801, 0.243], [5.606, 9.179, 8.082], [2.941, 8.674, 6.491], [7.472, 1.085, 7.592], [2.095, 6.445, 5.946], [10.113, 8.969, 5.124], [4.294, 9.133, 10.195], [4.656, 3.841, 2.584], [1.967, 5.145, 3.338], [7.023, 5.744, 2.761], [9.032, 2.978, 6.997], [3.956, 0.904, 6.585], [8.997, 7.532, 9.338], [0.774, 3.972, 5.399], [1.929, 9.76, 0.946], [8.872, 1.798, 9.353], [6.822, 9.96, 10.223], [8.412, 8.47, 6.982], [6.38, 7.193, 0.715], [8.332, 7.863, 2.013]], "O": [[1.25, 0.27, 3.438], [8.326, 4.053, 4.604], [3.66, 3.203, 8.816], [5.72, 6.511, 8.71], [10.001, 3.485, 2.78], [3.397, 8.871, 2.595], [6.176, 4.037, 7.636], [3.859, 6.62, 1.718], [2.485, 4.518, 0.574], [0.578, 3.057, 0.136], [6.602, 10.116, 5.237], [4.202, 9.747, 4.726], [9.762, 1.362, 1.356], [0.096, 5.738, 1.26], [4.636, 1.199, 1.654], [9.614, 6.007, 3.968], [9.158, 1.232, 4.223], [4.575, 6.872, 6.577], [6.079, 2.78, 5.25], [0.848, 5.216, 8.746], [0.781, 1.22, 5.964], [4.035, 1.949, 4.086], [5.547, 8.547, 3.099], [7.335, 0.43, 2.638], [0.397, 7.619, 7.564], [3.013, 6.879, 8.819], [2.268, 2.413, 2.085], [7.909, 7.92, 4.676], [1.539, 2.742, 7.765], [2.772, 0.638, 9.243], [1.299, 7.857, 2.561], [7.291, 2.732, 1.875], [7.015, 5.546, 5.915], [3.613, 4.381, 5.496], [3.713, 7.422, 4.373], [6.151, 2.085, 9.831]], "Si": [[9.861, 4.336, 4.169], [7.312, 1.055, 9.255], [3.853, 2.286, 2.503], [2.149, 4.937, 5.027], [0.42, 2.736, 6.531], [0.202, 0.372, 4.679]]}}, "notes_on_the_results": {"known_limit": "Over the 6 cells of amorphous Al₅₇B₂₉Si₁₄ oxynitride with 36% N, 7 of the 73 B atoms have only two neighbours. The learned potential's fast quench often leaves such atoms, so boron's coordination here, and the properties that depend on it, needn't be a real glass's."}, "run_times": ["melt and quench on the learned potential PET-MAD-S 1.6 (with VASP's single points, to correct its pressure), 6 runs (98 to 100 atoms): 6,647 to 7,516 s each on 4 vCPUs (AMD EPYC).", "r²SCAN+rVV10 relaxation in VASP, 6 runs (98 to 100 atoms): 219 to 442 s each on 16 vCPUs (AMD EPYC, Intel Xeon).", "r²SCAN response to a field in VASP, 4 runs (98 to 100 atoms): 471 to 742 s each on 16 vCPUs (AMD EPYC, Intel Xeon).", "r²SCAN+rVV10 force constants in VASP, 4 runs (98 to 100 atoms): 489 to 690 s each on 16 vCPUs (AMD EPYC, Intel Xeon).", "r²SCAN+rVV10 elastic constants in VASP, 6 runs (98 to 100 atoms): 529 to 982 s each on 16 vCPUs (AMD EPYC, Intel Xeon).", "HSE06 levels in VASP, 4 runs (98 to 100 atoms): 57 to 116 s each on 16 vCPUs (AMD EPYC, Intel Xeon).", "r²SCAN optical spectrum in VASP, 4 runs (98 to 100 atoms): 391 to 574 s each on 16 vCPUs (AMD EPYC, Intel Xeon)."]}